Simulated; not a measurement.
{"formula": "AgBSe2", "space_group": "P-1", "property": "electric field gradients and quadrupole couplings", "method": {"name": "r²SCAN+rVV10", "program": "dft", "known_error": "In our tests on 74 crystals, 83 quadrupole couplings of various elements lay typically 10% from the measured ones, and within 25% four times in five, though small ones can be far off."}, "notes": ["The gradients are for atoms at rest. Vzz is the tensor's principal value of largest size. A coupling is the size of eQVzz/h, for the isotope's tabulated quadrupole moment Q (Stone, IAEA, INDC(NDS)-0833, 2021). A site's number counts its element's sites in the structure's order.", "The remaining notes are on the crystal's structure and ground state.", "r²SCAN+rVV10 puts Cu's and Ag's filled d levels too high, so such a compound's gap is typically 0.6 to 1.1 eV too narrow, and can close."], "caution": "Some of these results are doubtful; see the notes after them.", "structure": {"cell": {"a": 4.411, "b": 7.189, "c": 7.056, "alpha": 59.59, "beta": 85.59, "gamma": 88.16}, "sites": [["Ag", "2i", 0.245, 0.1204, 0.5056], ["B", "2i", 0.1033, 0.5802, 0.6024], ["Se", "2i", 0.1013, 0.7085, 0.2771], ["Se", "2i", 0.2682, 0.6894, 0.7714]], "relaxed_in": "r²SCAN+rVV10", "starting_structure": "a calculated one from the Alexandria database"}, "values": {"sites": {"Ag": {"Vzz_1e21_V_per_m2": 7.96, "asymmetry": 0.54}, "B": {"Vzz_1e21_V_per_m2": 1.94, "asymmetry": 0.3, "Vzz_axis": "at 89° to its shortest bond (to Se)", "isotope": "11B", "quadrupole_coupling_size_MHz": 1.91, "highest_NQR_line_MHz": 0.968}, "Se1": {"Vzz_1e21_V_per_m2": 17.6, "asymmetry": 0.61}, "Se2": {"Vzz_1e21_V_per_m2": -12.6, "asymmetry": 0.81}}}, "ground_state": {"method": "r²SCAN+rVV10", "program": "dft", "energy_above_hull_meV_per_atom": 117, "magnetic_order": "none"}, "notes_on_the_results": {"notes": ["By Löwdin's projections, B's p orbital along the axis of Vzz holds 0.69 electrons, and the two across it 0.82 each on average. These counts move charge from anions to cations, so they compare only between sites with like neighbours, and to about 0.03 electron. In our tests an imbalance of under 0.2 electron followed the gradient poorly.", "Where the asymmetry is near 1, Vzz's sign and axis say little.", "The remaining notes are on the crystal's structure and ground state.", "Another structure of this formula, one built by analogy with a form of CuBSe₂, in space group I-42d, lies 71 meV per atom below the crystal."]}, "run_times": {"this_property": ["r²SCAN+rVV10 single point with electric field gradients (8 atoms, 210 k-points): 10 s on 16 vCPUs (AMD EPYC).", "r²SCAN+rVV10 single point (8 atoms, 210 k-points): 7 s on 16 vCPUs (AMD EPYC).", "Together these used 4.5 vCPU-minutes."]}}